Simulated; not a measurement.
{"molecule": "Ni(CO)3(CNMe)", "what": "The cross section and rate for the ionisation of tricarbonyl(methyl isocyanide)nickel by electrons, with its polarisability, in the gas", "formula": "C5H3NNiO3", "ligands": {"CO": "carbonyl", "CNMe": "methyl isocyanide"}, "about": "Each species is calculated as one molecule in vacuum, in its lowest form found. Molecules are chosen to fill series, and some have never been made.", "series": ["The ions of M(CO)3(CNMe), in the gas", "The ions of Ni(CO)3L (L neutral), in the gas", "The ions of Ni(CO)ₙ(CNMe), in the gas"], "method": {"structure": "The lowest form found of the neutral, a singlet, from starts that the learned potential OrbMol-v2 proposed. It was relaxed in ωB97X-D3(BJ), in PySCF.", "cross_section": "The binary-encounter-Bethe (BEB) model of Kim and Rudd (Phys. Rev. A 50, 3954), a formula with no fitted constant, on the binding and kinetic energies of Hartree–Fock orbitals from PySCF 2.15.1. Those are in def2-TZVP. The level with the largest share (67%) of the orbital that ωB97X-D3(BJ)'s ion lacks is moved to ωB97M-V's vertical ionisation energy, as is any that lies above that, and the others keep Hartree–Fock's energies, which are often too deep. The rates depend strongly on those levels, so they're rougher than the peak. It's the total over all the ions that a collision gives, but leaves out excitation followed by autoionisation. Orbitals of like energies are listed together. Atoms beyond Ne have that basis uncontracted, and SBKJC core potentials, after Huo and Kim (Chem. Phys. Lett. 319, 576). Ionisation from those cores is left out.", "on_G₀W₀'s_levels": "The same sum, on ωB97X-D3(BJ)'s orbitals in that basis, with their binding energies from PySCF's G₀W₀ (density-fitted, by analytic continuation), and with no level moved. Each estimates a band of the photoelectron spectrum, without spin–orbit coupling, though beyond about 20 eV a real band often breaks up into satellites. Levels that DFT puts deeper than 40 eV only keep DFT's energies, and are marked so. A level's make-up is Löwdin's, in the free atoms' orbitals.", "dipole_and_polarisability": "ωB97M-V without its VV10 term, in PySCF, with all electrons in x2c-TZVPPall and diffuse functions. The polarisability is the electronic part alone, from the dipole in small static fields."}, "checks_against_measurements": ["On 1 measured peak cross section of a transition metal's compound, BEB on Hartree–Fock's levels is off by 0.30 Å² (2.0%), but that is too few to judge. BEB on G₀W₀'s levels is off by 9.7%.", "The rates, and the cross sections away from the peak, aren't checked.", "On 23 measured first photoelectron bands of transition metals' compounds (mostly closed shells), G₀W₀ is off by a mean of 0.25 eV (2.6%) and at most 0.7 eV, which passes the limit of 5% that was set beforehand. Their deeper levels aren't checked.", "On 16 measured polarisabilities (of hydrides, halides, three metallocenes and OsO4), ωB97M-V is off by a mean of 0.31 Å³ (3.6%), which passes the limit of 6% that was set beforehand, as do its trends. It had no case like this one, so this counts as unchecked."], "doubts": ["Some of these results are doubtful; see the notes after them."], "vertical_ionisation_energy_eV": {"ωB97M-V": 7.43, "PBE0-D3(BJ)": 7.59, "r²SCAN-D4": 8.09, "B2GP-PLYP-D3(BJ)": 9.64}, "Hartree–Fock_orbitals_[binding_eV,kinetic_eV,electrons]": [[9.2, 159.8, 2], [9.6, 164.8, 4, "moved to the ionisation energy"], [11.6, 196.5, 4], [13.8, 48.2, 4], [15.8, 71.0, 2], [16.6, 76.9, 4], [16.9, 54.5, 12], [17.9, 29.1, 4], [18.1, 44.9, 2], [20.6, 43.9, 2], [21.4, 71.5, 4], [21.7, 64.2, 2], [28.5, 43.8, 2], [35.3, 58.5, 2], [40.6, 77.7, 6], [84.9, 125.8, 6], [130.8, 66.3, 2], [308.7, 436.2, 10], [425.0, 601.7, 2], [561.6, 794.4, 6]], "BEB_cross_section_Å²": {"8 eV": 0.0784, "10 eV": 0.414, "12 eV": 0.807, "15 eV": 1.55, "20 eV": 3.83, "30 eV": 8.92, "50 eV": 14.2, "70 eV": 16.2, "100 eV": 16.8, "200 eV": 15.0, "500 eV": 9.79, "1000 eV": 6.22}, "its_peak": {"eV": 101, "Å²": 16.8}, "BEB_rate_coefficient_for_Maxwellian_electrons_m³_per_s": {"kT = 2 eV": {"value": 4.8e-16, "with_the_methods'_highest_and_lowest_ionisation_energies": [1.8e-16, 4.8e-16]}, "kT = 3 eV": {"value": 2.8e-15, "with_the_methods'_highest_and_lowest_ionisation_energies": [1.6e-15, 2.8e-15]}, "kT = 5 eV": {"value": 1.6e-14, "with_the_methods'_highest_and_lowest_ionisation_energies": [1.2e-14, 1.6e-14]}, "kT = 10 eV": {"value": 9e-14, "with_the_methods'_highest_and_lowest_ionisation_energies": [7.9e-14, 9e-14]}}, "on_G₀W₀'s_levels": {"G₀W₀_levels_[binding_eV,kinetic_eV,electrons,make-up]": [[7.6, 165.9, 6, "61% Ni 3d"], [8.6, 200.8, 4, "85% Ni 3d"], [13.0, 44.6, 4, "42% C 2p, 38% N 2p"], [13.5, 77.3, 2, "36% C 2p, 33% C 2s"], [14.2, 79.3, 4, "32% C 2s, 24% C 2p"], [15.5, 55.0, 12, "67% O 2p, 30% C 2p"], [16.0, 49.6, 2, "35% O 2p, 28% C 2p"], [16.8, 29.9, 4, "50% C 2p, 22% H 1s"], [18.5, 72.2, 4, "56% O 2p, 20% O 2s"], [18.9, 49.1, 2, "28% C 2p"], [18.9, 54.9, 2, "27% O 2p, 26% C 2s"], [25.3, 45.8, 2, "40% C 2s, 37% N 2p"], [30.2, 59.0, 2, "50% N 2s, 25% C 2s"], [34.4, 78.9, 6, "58% O 2s"], [73.4, 125.7, 6, "99% Ni 3p", "DFT's"], [114.4, 66.1, 2, "96% Ni 3s", "DFT's"], [282.3, 435.4, 10, "99% C 1s", "DFT's"], [393.7, 601.1, 2, "99% N 1s", "DFT's"], [524.9, 793.7, 6, "100% O 1s", "DFT's"]], "BEB_cross_section_Å²": {"8 eV": 0.0746, "10 eV": 0.622, "12 eV": 1.21, "15 eV": 2.29, "20 eV": 5.7, "30 eV": 11.6, "50 eV": 17.4, "70 eV": 19.4, "100 eV": 19.9, "200 eV": 17.5, "500 eV": 11.3, "1000 eV": 7.14}, "its_peak": {"eV": 96, "Å²": 19.9}, "BEB_rate_coefficient_for_Maxwellian_electrons_m³_per_s": {"kT = 2 eV": 6.9e-16, "kT = 3 eV": 4.1e-15, "kT = 5 eV": 2.3e-14, "kT = 10 eV": 1.2e-13}, "agreement": "Its first level, at 7.61 eV, is 2% above ωB97M-V's vertical ionisation energy without its spin–orbit shift. Its peak is 18% above that on Hartree–Fock's levels, and its rate at kT = 3 eV is 47% above theirs."}, "in_ωB97M-V": {"dipole_moment_D": 5.57, "mean_polarisability_Å³": 16.3}, "atoms_in_ωB97X-D3(BJ)_Å": "Ni 0.000 0.000 0.000; C -1.675 0.697 0.199; O -2.720 1.136 0.325; C 1.007 0.336 1.484; O 1.635 0.553 2.412; C 0.803 0.690 -1.486; O 1.304 1.126 -2.414; C -0.154 -1.881 -0.217; N -0.251 -3.031 -0.352; C -0.371 -4.437 -0.517; H -1.193 -4.658 -1.213; H 0.566 -4.843 -0.922; H -0.582 -4.907 0.454", "notes_on_the_results": {"doubts": ["The double hybrid lies 1.55 eV outside the other functionals' range for the vertical ionisation energy. Either side may be wrong, as where one determinant describes a species badly."]}, "run_times": ["ωB97X-D3(BJ) relaxations of a neutral species, with its vibrations, and its single points in four functionals and with spin–orbit coupling, and its ions at that structure, its Hartree–Fock orbitals and its dipole in small fields, in PySCF (13 atoms): 1,054 s on 8 vCPUs (Intel Xeon).", "ωB97X-D3(BJ) single points of a neutral and its cation, with the neutral's Hartree–Fock orbitals and G0W0 levels, in PySCF (13 atoms): 243 s on 8 vCPUs (Intel Xeon)."]}